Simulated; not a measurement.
{"formula": "Ag3BiTe3", "space_group": "R-3", "property": "surface energy and band edges", "of": {"face": "(1 0 -1 0)", "termination": "AgTe (out of Ag3BiTe3), with Ag2BiTe2 (out of Ag3BiTe3) at 2.23 Å and Ag3BiTe3 at 4.46 Å beneath it as cut"}, "method": {"name": "r²SCAN+rVV10 on a slab", "program": "dft"}, "notes": ["The cut isn't flat, but goes round some atoms.", "The slab is bare and stoichiometric. A learned potential (PET-OMat) chose its cut and starting positions, from which r²SCAN+rVV10 relaxed it, with its middle held.", "The values leave out spin–orbit coupling.", "The remaining notes are on the crystal's structure and ground state.", "The ground state's two gaps alone don't show whether spin–orbit coupling has inverted the bands.", "r²SCAN+rVV10 puts Cu's and Ag's filled d levels too high, so such a compound's gap is typically 0.6 to 1.1 eV too narrow, and can close.", "With spin–orbit coupling a gap in r²SCAN+rVV10 is usually too narrow, unless the bands are inverted, so it needn't be nearer the real one than the gap without."], "caution": "Some of these results are doubtful; see the notes after them.", "values": {"surface_energy_J_per_m2": null, "ionisation_energy_eV": null, "electron_affinity_eV": null}, "structure": {"cell": {"a": 7.717, "c": 22.679}, "sites": [["Ag", "18f", 0.0085, 0.3693, 0.3658], ["Bi", "6c", 0, 0, 0.1681], ["Te", "18f", 0.0005, 0.685, 0.4256]], "relaxed_in": "r²SCAN+rVV10", "starting_structure": "a calculated one from the Alexandria database", "slab": {"atoms": 112, "thickness_A": 17.8, "surface_cell": {"a": 7.72, "b": 22.68, "gamma": 90.0}}}, "ground_state": {"method": "r²SCAN+rVV10", "program": "dft", "energy_above_hull_meV_per_atom": 35, "magnetic_order": "none"}, "notes_on_the_results": {"notes": ["More than 3.5 Å below the face, neighbouring atoms move 0.7 Å against each other as the slab relaxes, so it may no longer be a piece of this crystal. So its figures are unreliable, and none is given as a value.", "The cut breaks 6.9 Ag–Te (2.93 Å) and 4.6 Bi–Te (3.12 Å) bonds per nm², besides 3.4 Ag–Ag (3.13 Å) contacts, for the two new faces together."], "on_the_method": {"known_error": "None applies, since it gives no value."}}, "run_times": {"this_property": ["The learned potential PET-OMat, first guess at the structure, which DFT may not use (14 atoms): 12 s on 4 vCPUs (Intel Xeon).", "The learned potential PET-OMat, screening and relaxations of candidate slabs, 3 runs (at most 128 atoms): from 1.8 min (1 face) to 9.4 min (14 faces) on 16 vCPUs (AMD EPYC), summing to 15 min.", "r²SCAN+rVV10 relaxation in a fixed cell, 7 runs (cell with vacuum): from 64 s (42 atoms, 4 k-points, 13 steps) to 6.8 min (112 atoms, 3 k-points, 11 steps) on 16 vCPUs, summing to 21 min.", "r²SCAN+rVV10 relaxation in a fixed cell (28 atoms, 6 k-points, cell with vacuum, 12 steps): 2.0 min on 4 vCPUs (AMD EPYC 9R45).", "r²SCAN+rVV10 single point, 9 runs (cell with vacuum): from 14 s (28 atoms, 4 k-points) to 4.2 min (112 atoms, 8 k-points) on 16 vCPUs (Intel Xeon), summing to 19 min.", "r²SCAN+rVV10 single point, 4 runs: from 14 s (14 atoms, 36 k-points) to 64 s (14 atoms, 128 k-points) on 4 vCPUs, summing to 2.9 min.", "r²SCAN+rVV10 single point with band energies, 4 runs (cell with vacuum): from 1.9 min (42 atoms, 9 k-points, bands at 20 k-points) to 9.3 min (112 atoms, 8 k-points, bands at 11 k-points) on 16 vCPUs (Intel Xeon), summing to 25 min.", "r²SCAN+rVV10 single point with band energies, 2 runs (14 atoms, bands at 1 k-point): 11 s (25 k-points) and 19 s (50 k-points) on 4 vCPUs (Intel Xeon).", "HSE06 single point with band energies (14 atoms, 50 k-points, bands at 7 k-points): 66 s on 16 vCPUs (Intel Xeon).", "HSE06 single point, 2 runs (cell with vacuum): 93 s (28 atoms, 4 k-points) and 9.2 min (70 atoms, 3 k-points) on 16 vCPUs (Intel Xeon).", "Together these used 25 vCPU-hours.", "These runs were for 4 cuts of its faces together."]}}